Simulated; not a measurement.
{"material": "amorphous Y₀.₇Hf₀.₃O₁.₆₅ on GaN", "family": "amorphous insulators on GaN and silicon carbide", "design": {"channel": "GaN", "host": "Y", "guest": "Hf", "share": 0.3, "nitrogen": 0}, "what": "one cell of amorphous Y₀.₇Hf₀.₃O₁.₆₅", "formula": "Hf11Y26O61", "method": "Quenched from the melt with the learned potential PET-MAD, which also gave the vibrations, and relaxed with its cell in r²SCAN (our DFT code). The gap with vibrations is from one snapshot, so its difference from the gap at rest is noisy. A gap is at Γ. It passes over one filled level for every 20 anions, and up to as many empty ones that are spread over fewer than ten atoms. The optical permittivity is from r²SCAN in VASP.", "check_against_measurements": {"summary": "Barriers for holes were compared with 18 photoemission values from three groups, mostly of simple oxides on GaN. A change of insulator within one group's values was 0.63 eV off, against 1.03 eV for predicting no change, but among the metal oxides alone it was hardly better than predicting no change. Barriers for electrons failed the same check (1.6 eV off, no better than no change), and oxynitrides, the interface's own dipole and the other properties are unchecked.", "properties": {"barrier for holes": {"bar": "missed, with an error in a change of 0.63 eV, where 0.5 was allowed and predicting no change gives 1.03", "least_change_taken_as_resolved": "0.65 eV"}}, "failed": {"barrier for electrons": "an error in a change of 1.63 eV, against a bar of 0.50 and 1.60 for predicting no change"}}, "known_limit": "Against 12 measured cases on GaN and SiC, ten of this method's conduction edges were within about 0.8 eV, as often high as low. MgO's was about 3 eV too low, and that of an oxide of Al and Ti 1.5 eV too high. So a change in the barrier for electrons between insulators was no better than predicting none.", "caveats": ["By our own rule, a cell is partly crystallised if its cations' strongest Bragg peak is over half a perfect crystal's. Glassy ones have 0.15 to 0.4 of it, and some lie between.", "The hybrid's gaps of these glasses can miss those of real films by about 2 eV either way. Silica's is 9.9 eV against a measured 8.9 (Afanas'ev and Stesmans, 2000), and MgO's barriers on GaN are 2.3 eV for holes and 0.1 for electrons, against a measured 1.2 and 2.8 (Supardan and colleagues, 2019)."], "quench_ps": 13.8, "partly_crystallised": false, "density_g_cm3": 6.019, "optical_permittivity_zz": 3.782, "gap_ev": {"r2scan": 4.559, "hse06": 5.565, "dielectric_dependent_pbe0": 6.439, "dielectric_dependent_pbe0_with_vibrations": 6.005}, "cations": {"Hf": {"anions_around": 6.0, "median_bond_angstrom": 2.09}, "Y": {"anions_around": 6.192, "median_bond_angstrom": 2.274}}, "largest_force_left_ev_angstrom": 0.033, "structure_from_learned_potential": {"lattice_angstrom": [[11.296, 0.0, 0.0], [0.0, 11.296, 0.0], [0.0, 0.0, 11.296]], "sites_fractional": [["Hf", 0.6102, 0.5082, 0.3702], ["O", 0.7761, 0.877, 0.6035], ["O", 0.6018, 0.1235, 0.162], ["Y", 0.2294, 0.6504, 0.7823], ["Hf", 0.3358, 0.9622, 0.7671], ["Y", 0.3889, 0.3136, 0.2999], ["Y", 0.0229, 0.0583, 0.6904], ["Y", 0.826, 0.8586, 0.1764], ["O", 0.2511, 0.8373, 0.8568], ["O", 0.1719, 0.481, 0.4512], ["O", 0.1895, 0.621, 0.9712], ["Y", 0.3283, 0.0858, 0.5227], ["O", 0.8553, 0.5034, 0.9828], ["O", 0.1764, 0.4816, 0.7098], ["O", 0.468, 0.084, 0.6899], ["Y", 0.1206, 0.0586, 0.2711], ["Y", 0.0389, 0.5071, 0.591], ["O", 0.362, 0.2826, 0.6216], ["Hf", 0.929, 0.7767, 0.6302], ["Y", 0.52, 0.5207, 0.8303], ["O", 0.6924, 0.9275, 0.832], ["O", 0.2145, 0.219, 0.3146], ["O", 0.8961, 0.6251, 0.5194], ["O", 0.3999, 0.2671, 0.1105], ["Y", 0.5012, 0.7952, 0.1724], ["Hf", 0.8367, 0.2652, 0.4888], ["O", 0.0954, 0.73, 0.365], ["O", 0.3023, 0.7028, 0.1813], ["Y", 0.3836, 0.074, 0.0792], ["Hf", 0.6308, 0.9842, 0.6568], ["Hf", 0.5702, 0.035, 0.3265], ["O", 0.3156, 0.6914, 0.4504], ["Y", 0.8427, 0.7823, 0.8874], ["O", 0.5014, 0.9283, 0.0034], ["Hf", 0.5776, 0.3007, 0.0774], ["Hf", 0.1788, 0.8223, 0.4967], ["O", 0.9336, 0.0067, 0.269], ["Y", 0.7145, 0.5703, 0.109], ["O", 0.8759, 0.6765, 0.1593], ["O", 0.1912, 0.9932, 0.1032], ["Y", 0.9298, 0.316, 0.9622], ["O", 0.5624, 0.6254, 0.2385], ["O", 0.7353, 0.1231, 0.3772], ["O", 0.9194, 0.2941, 0.3353], ["O", 0.5371, 0.1983, 0.9272], ["Y", 0.3226, 0.4657, 0.5781], ["Y", 0.4725, 0.7502, 0.5616], ["O", 0.6527, 0.8942, 0.2548], ["O", 0.1081, 0.7086, 0.6306], ["O", 0.4945, 0.8573, 0.7366], ["O", 0.8316, 0.0089, 0.0478], ["O", 0.2139, 0.0702, 0.6827], ["Y", 0.7422, 0.5313, 0.638], ["O", 0.4701, 0.1672, 0.4131], ["Y", 0.3771, 0.2428, 0.8168], ["Y", 0.013, 0.5837, 0.0532], ["O", 0.0081, 0.8148, 0.0165], ["O", 0.2748, 0.4593, 0.2249], ["O", 0.7573, 0.2586, 0.0426], ["O", 0.5811, 0.3731, 0.2414], ["O", 0.6937, 0.3794, 0.4818], ["O", 0.5554, 0.9391, 0.4964], ["O", 0.5723, 0.4655, 0.0133], ["O", 0.3117, 0.0831, 0.8992], ["O", 0.9409, 0.1307, 0.5362], ["Y", 0.5568, 0.272, 0.5722], ["O", 0.9874, 0.1573, 0.8558], ["Hf", 0.2206, 0.6075, 0.3192], ["Hf", 0.5633, 0.7913, 0.8901], ["O", 0.2134, 0.9748, 0.4115], ["Y", 0.8262, 0.1655, 0.2057], ["O", 0.3978, 0.6142, 0.69], ["Y", 0.0885, 0.3512, 0.235], ["O", 0.361, 0.4243, 0.8843], ["O", 0.0058, 0.1868, 0.1193], ["O", 0.9557, 0.8922, 0.7764], ["Y", 0.6618, 0.0577, 0.9735], ["O", 0.3168, 0.8819, 0.5993], ["O", 0.7777, 0.5299, 0.3025], ["Y", 0.3427, 0.5204, 0.0517], ["O", 0.0208, 0.9062, 0.5413], ["O", 0.6009, 0.408, 0.7057], ["O", 0.6531, 0.6641, 0.801], ["O", 0.4562, 0.4327, 0.4398], ["O", 0.8894, 0.6525, 0.752], ["O", 0.8555, 0.8007, 0.3601], ["O", 0.0727, 0.4028, 0.0493], ["Hf", 0.9148, 0.6405, 0.3357], ["O", 0.6158, 0.6202, 0.5144], ["O", 0.7001, 0.1398, 0.614], ["Y", 0.0161, 0.0299, 0.9949], ["O", 0.8925, 0.3831, 0.6118], ["O", 0.0518, 0.5469, 0.2468], ["Y", 0.206, 0.8054, 0.0405], ["O", 0.69, 0.7634, 0.0304], ["O", 0.4476, 0.6784, 0.9656], ["Y", 0.8515, 0.9745, 0.446], ["O", 0.4258, 0.9666, 0.2434]]}, "structure_after_r2scan": {"lattice_angstrom": [[11.2, -0.06, -0.043], [-0.06, 11.291, -0.197], [-0.043, -0.197, 11.46]], "sites_fractional": [["Hf", 0.6109, 0.5112, 0.3677], ["O", 0.7782, 0.8868, 0.6024], ["O", 0.5903, 0.127, 0.1645], ["Y", 0.221, 0.6464, 0.779], ["Hf", 0.3382, 0.9546, 0.772], ["Y", 0.3932, 0.3122, 0.2957], ["Y", 0.0336, 0.0702, 0.6922], ["Y", 0.8277, 0.8617, 0.1784], ["O", 0.2488, 0.832, 0.8536], ["O", 0.1673, 0.4741, 0.4438], ["O", 0.1837, 0.6149, 0.9646], ["Y", 0.3494, 0.0711, 0.5285], ["O", 0.8623, 0.4889, 0.001], ["O", 0.1669, 0.478, 0.6995], ["O", 0.473, 0.0811, 0.6987], ["Y", 0.133, 0.0493, 0.2742], ["Y", 0.0342, 0.5111, 0.5783], ["O", 0.3635, 0.2745, 0.6142], ["Hf", 0.9281, 0.7843, 0.6373], ["Y", 0.5102, 0.5183, 0.8366], ["O", 0.6949, 0.9339, 0.8304], ["O", 0.2166, 0.2173, 0.3025], ["O", 0.8904, 0.6357, 0.5217], ["O", 0.3929, 0.2792, 0.101], ["Y", 0.4941, 0.7881, 0.1652], ["Hf", 0.8345, 0.2673, 0.4941], ["O", 0.091, 0.7278, 0.3724], ["O", 0.2927, 0.7097, 0.1882], ["Y", 0.3876, 0.0764, 0.0757], ["Hf", 0.6327, 0.99, 0.6564], ["Hf", 0.5675, 0.035, 0.3204], ["O", 0.3134, 0.6899, 0.4532], ["Y", 0.8524, 0.8087, 0.8955], ["O", 0.502, 0.9285, 0.0002], ["Hf", 0.5779, 0.3033, 0.0716], ["Hf", 0.177, 0.8218, 0.5019], ["O", 0.9394, 0.0118, 0.2709], ["Y", 0.7144, 0.5721, 0.1114], ["O", 0.8767, 0.6802, 0.1643], ["O", 0.1937, 0.9902, 0.1014], ["Y", 0.9367, 0.3092, 0.9743], ["O", 0.5665, 0.6303, 0.2404], ["O", 0.7366, 0.121, 0.3756], ["O", 0.9201, 0.2953, 0.3436], ["O", 0.5314, 0.1889, 0.932], ["Y", 0.317, 0.4556, 0.5752], ["Y", 0.47, 0.7423, 0.571], ["O", 0.6505, 0.896, 0.2442], ["O", 0.1036, 0.7097, 0.6313], ["O", 0.4965, 0.8567, 0.7378], ["O", 0.8415, 0.9971, 0.039], ["O", 0.2273, 0.076, 0.6881], ["Y", 0.7339, 0.5412, 0.6415], ["O", 0.4707, 0.1681, 0.4084], ["Y", 0.3735, 0.2266, 0.8052], ["Y", 0.0121, 0.5884, 0.0593], ["O", 0.0153, 0.8105, 0.0173], ["O", 0.2756, 0.4572, 0.232], ["O", 0.7567, 0.245, 0.0449], ["O", 0.5814, 0.3775, 0.2351], ["O", 0.6931, 0.3832, 0.4765], ["O", 0.5445, 0.9488, 0.4991], ["O", 0.5903, 0.4588, 0.0011], ["O", 0.3055, 0.0771, 0.9024], ["O", 0.9453, 0.1388, 0.5415], ["Y", 0.5574, 0.2799, 0.5656], ["O", 0.9999, 0.1624, 0.8616], ["Hf", 0.2217, 0.6102, 0.3172], ["Hf", 0.5679, 0.7896, 0.8877], ["O", 0.2175, 0.9717, 0.4188], ["Y", 0.8302, 0.168, 0.2119], ["O", 0.3885, 0.6072, 0.6889], ["Y", 0.0888, 0.3521, 0.2493], ["O", 0.3535, 0.4075, 0.871], ["O", 0.0041, 0.1937, 0.1203], ["O", 0.967, 0.9095, 0.7819], ["Y", 0.6642, 0.0571, 0.9787], ["O", 0.3156, 0.8774, 0.6064], ["O", 0.7785, 0.5314, 0.3015], ["Y", 0.2844, 0.4605, 0.0386], ["O", 0.0229, 0.9111, 0.5485], ["O", 0.5955, 0.4134, 0.703], ["O", 0.6377, 0.6595, 0.7858], ["O", 0.4564, 0.4318, 0.4393], ["O", 0.8813, 0.6716, 0.7596], ["O", 0.8531, 0.8076, 0.3597], ["O", 0.0977, 0.4035, 0.0536], ["Hf", 0.913, 0.6477, 0.3388], ["O", 0.6141, 0.6234, 0.5124], ["O", 0.7007, 0.1458, 0.6094], ["Y", 0.0296, 0.0307, 0.9919], ["O", 0.8867, 0.3929, 0.6119], ["O", 0.0498, 0.5484, 0.2465], ["Y", 0.215, 0.7992, 0.0362], ["O", 0.6976, 0.7613, 0.0218], ["O", 0.4506, 0.685, 0.9655], ["Y", 0.8573, 0.9802, 0.4492], ["O", 0.4206, 0.9652, 0.2379]]}, "run_times": ["r²SCAN and HSE06 on the channel's crystal in our DFT code (4 atoms): 11 s on 16 vCPUs (Intel Xeon).", "melt, quench and vibrations of the glass with PET-MAD, 6 runs (98 atoms): 1,055 to 2,148 s each on 4 vCPUs (AMD EPYC, Intel Xeon).", "r²SCAN relaxation of the glass in our DFT code, 6 runs (98 atoms): 150 to 453 s each on 16 vCPUs (AMD EPYC, Intel Xeon).", "levels of the glass in our DFT code, once with HSE06 and twice with dielectric-dependent PBE0, 6 runs (98 atoms): 297 to 705 s each on 16 vCPUs (AMD EPYC, Intel Xeon).", "melt and quench of the insulator on the channel with PET-MAD, 10 runs (283 atoms): 652 to 1,603 s each on 16 vCPUs (AMD EPYC, Intel Xeon).", "r²SCAN relaxation of the stack in our DFT code, 10 runs (373 atoms): 377 to 908 s each on 16 vCPUs (AMD EPYC, Intel Xeon)."]}